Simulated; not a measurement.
{"formula": "WSeS", "space_group": "P-6m2", "property": "point defect", "of": {"defect": "N on S's site"}, "method": {"name": "HSE06 supercell at one k-point, with the atoms held where r²SCAN+rVV10 left them after a search in PBEsol, and corrected for its size", "program": "VASP 6.6.1, with our DFT code for the band gap and the permittivities, and pydefect 0.10.1 for the correction", "known_error": "Only two deep acceptors' levels were checked, which were 0.06 and 0.13 eV deeper than measured."}, "notes": ["Charges from +1 to −1 were calculated, in a supercell of 54 atoms whose images lie 9.7 Å apart. There, at one mean-value k-point, away from Γ, VASP relaxed seven defect structures with PBEsol, and then, with r²SCAN+rVV10, the best at each charge that the defect held. A relaxation stops, often at its first step in the second functional, once it is predicted to gain under 4 meV more in the first or 8 meV in the second, and that gain is counted. One that runs out of steps may have up to 50 meV left. The size correction (after Kumagai and Oba) uses a static permittivity of 6.0 to 14.1 by axis.", "Only the nearest neighbours are listed, so longer bonds may be left out.", "The remaining notes are on the crystal's structure and ground state.", "With spin–orbit coupling a gap in r²SCAN+rVV10 is usually too narrow, so it needn't be nearer the real one than the gap without."], "caution": "Some of these results are doubtful; see the notes after them.", "values": {"host_band_gap_eV": 1.18, "stable_charges": [0, -1], "transition_levels": [{"charges": "0/-1", "above_valence_band_eV": null, "below_conduction_band_eV": null}]}, "structure": {"cell": {"a": 3.232, "c": 12.826}, "sites": [["W", "1a", 0, 0, 0], ["W", "1d", "1/3", "2/3", 0.5], ["Se", "2g", 0, 0, 0.3682], ["S", "2h", "1/3", "2/3", 0.1203]], "relaxed_in": "r²SCAN+rVV10", "starting_structure": "a calculated one from the Alexandria database"}, "ground_state": {"method": "r²SCAN+rVV10", "program": "our DFT code", "energy_above_hull_meV_per_atom": 13, "magnetic_order": "none"}, "notes_on_the_results": {"notes": ["VASP then ran HSE06 on two of the defect's structures and on the perfect cell, with the atoms held. Those are the states that were stable in r²SCAN or might become so, and the hybrid hasn't tested any other charge. The valence-band top is the perfect cell's highest level, moved by r²SCAN's step from its k-point to the true top, and the gap of 1.2 eV is HSE06's by our DFT code. These values leave out spin–orbit coupling, which narrows the ground state's gap by 0.11 eV.", "A carrier is widely spread in the hybrid. In so small a cell its exchange with itself and the size correction then make its level too deep, so that isn't settled. In our tests such acceptors came out 0.15 to 0.35 eV deeper than measured.", "As the Fermi level rises through the gap, the defect's charge goes from 0 to −1. (0/−1) isn't settled, and came out 0.46 eV above the valence-band top and 0.72 eV below the conduction-band bottom. No positive state was found to be stable in the gap.", "Counting from the valence-band top, the study from r²SCAN+rVV10's energies, in the same gap, has (0/−1) not settled.", "At a charge of −1, it has 3 W at 2.05 Å, where S had 3 W at 2.42 Å, and lies 0.5 Å off the site. At a charge of 0, with one unpaired electron and 57% of the atoms' spin on three W and one N, it has 3 W at 2.03 Å, where S had 3 W at 2.42 Å, and lies 0.5 Å off the site.", "At a charge of 0 a carrier has a wide orbital, which in so small a cell gains up to 0.13 eV too much by exchange with itself, so it may be bound that much less.", "The remaining notes are on the crystal's structure and ground state.", "The crystal's relaxation began in space group P3m1 with 6 atoms in the primitive cell, and ended within 0.03 Å of the higher symmetry of space group P-6m2.", "At its size, the gap in r²SCAN+rVV10 is typically 20 to 40% too narrow, by our tests, and can be under half the real one."]}, "run_times": {"this_property": ["Our DFT code, r²SCAN single point, 2 runs (6 atoms): 5 s (98 k-points) and 6 s (432 k-points) on 4 vCPUs (AMD EPYC).", "Our DFT code, r²SCAN single point with band energies, 3 runs (6 atoms): from 6 s (243 k-points, bands at 4 k-points) to 14 s (300 k-points, bands at 124 k-points) on 4 vCPUs (AMD EPYC), summing to 28 s.", "Our DFT code, HSE06 single point with band energies (6 atoms, 243 k-points, bands at 1 k-point): 45 s on 16 vCPUs (AMD EPYC).", "Our DFT code, HSE06 single point (6 atoms, 243 k-points): 25 s on 16 vCPUs (AMD EPYC).", "Our DFT code, r²SCAN DFPT Γ-point phonons, permittivity and Born charges with their ground state (6 atoms, 300 k-points, further k-points of its own for the field's response): 20 s on 16 vCPUs (AMD EPYC).", "pydefect, finite-size charge corrections, 11 runs: 2 to 5 s each on 4 vCPUs, summing to 31 s.", "Its runs, timed or not, include those on the perfect crystal, and the semilocal search for the defect's structures."]}}